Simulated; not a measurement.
{"formula": "HfCl4", "space_group": "C2/c", "property": "electric field gradients and quadrupole couplings", "method": {"name": "r²SCAN+rVV10", "program": "dft", "known_error": "In our tests on 74 crystals, 83 quadrupole couplings of various elements lay typically 10% from the measured ones, and within 25% four times in five, though small ones can be far off."}, "notes": ["The gradients are for atoms at rest. Vzz is the tensor's principal value of largest size. A coupling is the size of eQVzz/h, for the isotope's tabulated quadrupole moment Q (Stone, IAEA, INDC(NDS)-0833, 2021). A site's number counts its element's sites in the structure's order.", "Spin–orbit coupling is left out, which can move the gradients at and beside Hf. In our tests it moved some heavy elements' by next to nothing, and Bi's in Bi₂Se₃ by over half.", "The remaining notes are on the crystal's structure and ground state.", "The gap of a halide in r²SCAN+rVV10 is typically 25 to 35% too narrow, by our tests."], "values": {"sites": {"Hf": {"Vzz_1e21_V_per_m2": -9.29, "asymmetry": 0.26, "isotope": "177Hf", "quadrupole_coupling_size_MHz": 757, "highest_NQR_line_MHz": 161}, "Cl1": {"Vzz_1e21_V_per_m2": -7.65, "asymmetry": 0.54, "Vzz_axis": "at 87° to its shortest bond (to Hf)", "isotope": "35Cl", "quadrupole_coupling_size_MHz": 15.1, "highest_NQR_line_MHz": 7.91}, "Cl2": {"Vzz_1e21_V_per_m2": 4.46, "asymmetry": 0.5, "Vzz_axis": "towards a neighbouring Hf", "isotope": "35Cl", "quadrupole_coupling_size_MHz": 8.8, "highest_NQR_line_MHz": 4.58}}}, "structure": {"cell": {"a": 7.139, "b": 14.648, "c": 6.161, "beta": 123.63}, "sites": [["Hf", "4e", 0, 0.0822, 0.25], ["Cl", "8f", 0.2303, 0.0545, 0.7264], ["Cl", "8f", 0.2519, 0.1826, 0.2562]], "relaxed_in": "r²SCAN+rVV10", "starting_structure": "a calculated one from the Alexandria database"}, "ground_state": {"method": "r²SCAN+rVV10", "program": "dft", "energy_above_hull_meV_per_atom": 0, "magnetic_order": "none"}, "notes_on_the_results": {"notes": ["By Löwdin's projections, Cl1's p orbital along the axis of Vzz holds 1.87 electrons, and the two across it 1.75 each on average; Cl2's p orbital along the axis of Vzz holds 1.71 electrons, and the two across it 1.81 each on average. These counts move charge from anions to cations, so they compare only between sites with like neighbours, and to about 0.03 electron. In our tests an imbalance of under 0.2 electron followed the gradient poorly."]}, "run_times": {"this_property": ["r²SCAN+rVV10 single point with electric field gradients (10 atoms, 144 k-points): 13 s on 16 vCPUs (Intel Xeon).", "r²SCAN+rVV10 single point (10 atoms, 144 k-points): 25 s on 16 vCPUs (Intel Xeon).", "Together these used 10 vCPU-minutes."]}}